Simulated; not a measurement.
{"formula": "CuCrIrO6", "space_group": "Cc", "property": "a calculation that gave no result", "of": {"calculation": "magnetocrystalline anisotropy", "settings": {"functional": "r2SCAN", "self-consistent": false}}, "method": {"name": "magnetocrystalline anisotropy, for the crystal as relaxed in r²SCAN+U (U = 3 eV on Cu and 1 eV on Cr)", "program": "dft"}, "notes": ["The remaining notes are on the crystal's structure and ground state.", "A non-collinear magnetic order, of which none was calculated, may be lower.", "The magnetic orders were compared without spin–orbit coupling, which is strong on Ir, and can change which is lowest.", "r²SCAN+U can choose the wrong magnetic order, or give one to a crystal that really has none.", "Where Cu is beyond divalent, the gap and the moments can be false: r²SCAN with a U gave both to LaCuO₃, whose films are paramagnetic metals (Wang et al., arXiv:2504.07369, 2025).", "With a U, an order of the d orbitals can distort a crystal far more than it really does."], "caution": "The crystal's structure or ground state is in some doubt; see the notes after the results.", "structure": {"cell": {"a": 5.152, "b": 8.352, "c": 8.811, "beta": 95.19}, "sites": [["Cu", "4a", 0, 0.0005, 0], ["Cr", "4a", 0.0001, 0.328, 0.7535], ["Ir", "4a", 0.4971, 0.1714, 0.7458], ["O", "4a", 0.1233, 0.4997, 0.1332], ["O", "4a", 0.1576, 0.1809, 0.6288], ["O", "4a", 0.1634, 0.1698, 0.1296], ["O", "4a", 0.3383, 0.3315, 0.867], ["O", "4a", 0.345, 0.3216, 0.3658], ["O", "4a", 0.3783, 0.0009, 0.8633]], "relaxed_in": "r²SCAN+U (U = 3 eV on Cu and 1 eV on Cr)", "starting_structure": "a calculated one from the Alexandria database"}, "ground_state": {"method": "r²SCAN+U", "program": "dft", "energy_above_hull_meV_per_atom": 131, "magnetic_order": "antiferromagnetic"}, "notes_on_the_results": {"notes": ["The anisotropy is not settled, since the spins' response to spin–orbit coupling comes out unstable. An unstable response may be the method's fault, or the calculated collinear order may be no minimum.", "The remaining notes are on the crystal's structure and ground state.", "The crystal's structure is within 0.1 Å of space group C2/c.", "The crystal's relaxation began in space group P-31c with 18 atoms in the primitive cell, and didn't keep that symmetry.", "The crystal has moments on Ir, which has no U, and in our tests on such compounds so narrow a gap in r²SCAN+U was typically a seventh of HSE06's."]}, "run_times": {"this_calculation": ["r²SCAN single point with force-theorem magnetic anisotropy, stopped by an error, 3 runs (18 atoms, 75 k-points, spin-polarised): 77 s to 2.3 min each on 16 vCPUs (AMD EPYC), summing to 5.3 min."]}}